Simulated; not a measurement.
{"title": "Selective deposition: binding and first reactions of MoCl₅ [molybdenum pentachloride] on bare TiC(100)", "notation": "A star marks what is bound to the surface.", "series": [{"series": "Selective deposition: MoCl₅ [molybdenum pentachloride] on each surface", "what_changes": "the surface"}, {"series": "Selective deposition: each precursor on bare TiC(100)", "what_changes": "the precursor"}], "method": {"slab": "The slab was cut from the bulk crystal, with 4 atomic layers. The lowest 2 are held at the bulk's places. For this record DFT relaxed all but the 52 held atoms of the slab's 104 (Ti₅₂C₅₂), in a periodic cell of 11.02 by 11.02 Å at 90° (1.21 nm²) that is 25 Å high.", "dft": "Plane-wave PAW DFT, with a cutoff of 510 eV (around which the plane waves fade out), a 3×3 mesh of k-points centred on Γ, Gaussian smearing of 0.2 eV and a dipole correction. Each gas is one molecule in a box, at the same cutoff. Structures were converged on r²SCAN+rVV10's own forces, to 0.03 eV/Å unless a doubt says otherwise, by our optimiser, in which a learned potential only chooses the next point. Each energy is then a single point with a search for lower electronic states, magnetic ones included. The values in optB88-vdW, rev-vdW-DF2 and RPBE are such single points on r²SCAN+rVV10's structures, and not those methods' own minima or saddles. RPBE has no dispersion term, so can put a state that dispersion binds, as it does a large adsorbed molecule, far too high.", "search_for_poses": "Poses of the whole molecule were proposed by the learned potential PET-MAD-S 1.6.0 and another learned potential, from 208 starts and by brief heating. DFT relaxed 3 of the lowest. The bound state is the lowest that stayed whole, of those and of the reactions' own starts, and a lower one may exist.", "search_for_reactions": "The sorts of reaction were chosen by rule, from the molecule's groups and the face's sites. Each was searched with the potential PET-MAD (PET-MAD-S 1.6, learned from r²SCAN without spin), with D3(BJ) added, from many docked starts at a few sites of each kind and from the lowest poses, by climbing from half-made bonds and by driving them. DFT followed the likeliest paths of the likeliest sorts, going by their tops and by how firmly their products are held. A product is its own path's, and a lower one may lie at another site. A saddle has a negative curvature in DFT, and was followed down on both sides. No barrier was searched for between the gas, the bound state and a path's own start. A lower path, or another reaction altogether, may exist.", "warnings": "The optimiser's points go through the program's interface for dynamics, which can warn of a trajectory's energy whenever the search jumps to an unrelated structure. A real change of electronic state at a given structure shows against its single point, and is then listed as a doubt.", "states": "All of these are r²SCAN+rVV10's, unless a key names another method. An atom's number is its place in the cell, and a bonded neighbour is any atom within about 1.3 times the sum of the covalent radii, which at a saddle can be a mere contact. Energies count from the surface before the step, with any arriving gas far away. An imaginary wavenumber is from DFT's curvature along a direction that the optimiser's model gave, so its size is a lower limit. Atoms' moments are Hirshfeld's. Where a molecule has no bound empty level, its LUMO is a state of its box. A d band's centre is taken from 10 eV below the Fermi level to 5 eV above. The dipole is the whole cell's, and is positive where its positive end is on top. Lists of vibrations hold the other atoms still, and so can give a smaller imaginary one. Positions are those of the molecule and the atoms that hold it, with the vacuum along +z."}, "known_errors": ["This method's transition states missed our check against measurements: r²SCAN+rVV10 put 18 of 19, mostly of small molecules on silicon and metals, lower against the gas than experiments do, and was off by 0.38 eV on average (76% of their mean size, or 3.7 decades in a rate at 250 °C), and rev-vdW-DF2 by 0.30 eV (59%). A second check judged r²SCAN+rVV10's mean errors by pass marks that we fixed beforehand. Its measurements are mostly of small molecules, and its desorptions mostly of weakly bound ones, near 200 K. The 55 free-energy barriers to desorption from metals were 22% off, mostly too high, which passes, but is no better than guessing one value for all (rev-vdW-DF2 was 30% off, mostly too low, and misses). Without Au and Ag r²SCAN+rVV10's error is 32%, which would miss. The 31 on bare oxides and graphite were 18% off, which passes (rev-vdW-DF2 was 29% off, and misses). The 20 prefactors of desorption were 1.5 decades off, mostly too high, which only just passes, but is no better than guessing one value for all. The 16 free-energy barriers to a first reaction on metals were 26% off, mostly too low, which misses (rev-vdW-DF2 was 26% off, mostly too low, and misses). The 14 free-energy barriers to a layer's decomposition on metals were 51% off, mostly too high, which misses, and is no better than guessing one value for all (rev-vdW-DF2 was 50% off, and misses). The worst was four times too high, in a perfect layer that left its fragments no free site, and 3 more layers gave no value. The 10 chances that a precursor reacts at a collision were 4.2 decades off, too high in 8, which misses, and is no better than guessing one value for all (rev-vdW-DF2 was 4.0 decades off, too high in 8, and misses). About half of those references are our estimates from the dose that saturates a face, whereas the calculation is for its best site. The 12 chances that H₂ or CH₄ reacts at a collision with a metal were 1.6 decades off, too high in 12, which passes (rev-vdW-DF2 was 1.0 decades off, too high in 10, and passes). The 43 full layers' densities were 27% off, which misses. On metals the outcome was right for 42 of 43 molecules that react on heating, and 18 of 27 that leave whole, which misses. Another 5 of its slowest cases hadn't ended. No rate was checked for a precursor of Mo, Ru or Hf, on a native oxide, or for any precursor on a layer.", "In r²SCAN+rVV10, 39 bound states moved by 0.02 eV on average (1% of the binding), and by 0.2 eV at most. The tops of 34 fastest reactions moved by 0.11 eV (11% of the barrier): four were lower by 0.1 to 0.5 eV, and three were higher, the worst by 0.8 and 1.2 eV. Once a slower reaction's top fell by 0.5 eV, which made it the fastest. Both searches share their potentials and their rules for sites, so they can miss the same path.", "Outside the rates, energies are electronic ones, extrapolated to no smearing, with no zero-point, thermal or entropy terms and no spin–orbit coupling. They hold for this slab and coverage, and the slab's size wasn't varied for this case.", "The face is one ideal slab, without steps, defects or impurities other than any that its description names, and it carries one such molecule in each cell.", "These are calculated steps on ideal slabs, and no forecast of whether or where a film grows, even where the methods agree. A rule that we built on such steps called 22 of 50 published cases of selective deposition rightly (44%), where always saying “no selectivity” gets 25."], "binding": {"value": {"quantity": "adsorption energy, which is negative where it binds. With its sign turned it's the barrier to desorption, if none lies in the way of adsorption", "eV": {"r²SCAN+rVV10": -4.36, "optB88-vdW": -4.14, "rev-vdW-DF2": -4.02, "RPBE": -2.07}, "agreement": "The slab's 3 methods with dispersion agree on the sign, and span 0.34 eV, or 8% of r²SCAN+rVV10's value. RPBE, without dispersion, has the same sign as r²SCAN+rVV10."}, "relaxed_poses_above_the_lowest_in_r²SCAN+rVV10_eV": "0.00, 0.00, 0.16 (it reacted). These are the relaxations' own energies, before any search for a lower magnetic state.", "held_by": "1 bond between its Mo and the face's C and 4 bonds between its Cl and the face's Ti", "shortest_distances_Å": {"its Mo to the face's C": 2.03, "its Cl to the face's Ti": 2.45}, "its_most_stretched_bond": "Mo–Cl, by 8%", "states": {"the surface alone": {"bonded_neighbours_Å": {"Ti83": "C70 2.08, C96 2.16, C92 2.16, C95 2.16, C104 2.16", "C92": "Ti79 2.16, Ti84 2.16, Ti80 2.16, Ti83 2.16, Ti58 2.20"}, "bader_charges_e": {"Ti83": 1.78, "C92": -1.74}, "work_function_eV": 4.5, "d_band_centres_from_the_fermi_level_eV": {"Ti83": 1.31}, "dipole_e_Å": -0.26}, "the free molecule": {"bonded_neighbours_Å": {"Mo105": "Cl110 2.22, Cl109 2.24, Cl106 2.24, Cl108 2.31, Cl107 2.31", "Cl108": "Mo105 2.31"}, "bader_charges_e": {"Mo105": 2.08, "Cl108": -0.46}, "moments_muB": {"molecule": 1.0, "Mo105": 0.79}, "homo_lumo_gap_eV": {"r²SCAN+rVV10": 0.49}}, "the bound molecule": {"bonded_neighbours_Å": {"Ti83": "C95 2.10, C70 2.19, C96 2.19, C104 2.20, C92 2.25, Cl108 2.45", "C92": "Mo105 2.03, Ti79 2.25, Ti83 2.25, Ti84 2.25, Ti80 2.25, Ti58 2.40", "Mo105": "C92 2.03, Cl109 2.38, Cl106 2.41, Cl107 2.41, Cl110 2.41, Cl108 2.41", "Cl108": "Mo105 2.41, Ti83 2.45"}, "bader_charges_e": {"Ti83": 1.81, "C92": -1.71, "Mo105": 1.86, "Cl108": -0.57, "sum over the atoms from the gas": -0.96}, "moments_muB": {"cell": 1.23, "Ti83": 0.0, "C92": -0.05, "Mo105": 1.02, "Cl108": 0.06}, "work_function_eV": 6.02, "dipole_e_Å": -1.25}}, "vibrations": {"method": "r²SCAN+rVV10, harmonic, with imaginary wavenumbers written as negative", "moving_atoms": "CCl5Mo", "zero_point_energy_less_the_reactants_eV": 0.04, "wavenumbers_per_cm": [552, 515, 515, 342, 312, 312, 286, 286, 249, 240, 240, 229, 151, 151, 145, 144, 105, 104, 83, 75, 75]}, "positions_Å": "Ti58 11.44 8.90 10.34; C70 11.86 6.79 10.34; Ti79 9.24 8.46 12.52; Ti80 11.00 11.10 12.53; Ti83 11.88 6.70 12.53; Ti84 13.64 9.34 12.53; C92 11.44 8.90 12.74; C95 12.29 4.64 12.47; C96 14.02 7.17 12.46; C104 9.71 6.32 12.46; Mo105 11.44 8.90 14.76; Cl106 13.79 9.36 14.98; Cl107 10.98 11.25 14.98; Cl108 11.90 6.54 14.97; Cl109 11.44 8.90 17.15; Cl110 9.08 8.44 14.97"}, "reactions": [{"sort": "scission of its Mo–Cl bond", "equation": "MoCl₅ → MoCl₄* + Cl*", "reacting_bonds": {"where_the_path's_search_began": "with the molecule's Mo brought to a C atom bonded to five Ti, and its Cl to a C atom bonded to five Ti", "bonds_to_break": ["Mo105–Cl107"], "pairs_that_the_search_drew_together": ["Mo105–C92", "Cl107–C102"]}, "outcome": "One saddle was found on the path.", "values": [{"quantity": "barrier, from the bound molecule to the highest saddle", "eV": {"r²SCAN+rVV10": 1.05, "optB88-vdW": 0.98, "rev-vdW-DF2": 1.0, "RPBE": 0.96}, "agreement": "The slab's 3 methods with dispersion span 0.07 eV, or 7% of r²SCAN+rVV10's value."}, {"quantity": "energy of the highest saddle, from the reactants apart", "eV": {"r²SCAN+rVV10": -3.32, "optB88-vdW": -3.16, "rev-vdW-DF2": -3.01, "RPBE": -1.11}, "agreement": "The slab's 3 methods with dispersion agree on the sign, and span 0.31 eV, or 9% of r²SCAN+rVV10's value. RPBE, without dispersion, has the same sign as r²SCAN+rVV10."}, {"quantity": "reaction energy with all the products on the surface, from the reactants apart", "eV": {"r²SCAN+rVV10": -4.68, "optB88-vdW": -4.45, "rev-vdW-DF2": -4.28, "RPBE": -2.23}, "agreement": "The slab's 3 methods with dispersion agree on the sign, and span 0.40 eV, or 9% of r²SCAN+rVV10's value. RPBE, without dispersion, has the same sign as r²SCAN+rVV10."}], "notes": ["In the potential, 5 of the 22 paths that were found reached the product with no saddle."], "states": [{"state": "the path's start", "is": "a minimum", "energy_eV": -4.36, "lengths_Å": {"Mo105–Cl107": 2.41, "Mo105–C92": 2.03, "Cl107–C102": 3.34}, "bonded_neighbours_Å": {"C92": "Mo105 2.03, Ti80 2.25, Ti84 2.25, Ti83 2.25, Ti79 2.25, Ti58 2.40", "C102": "Ti81 2.13, Ti54 2.14, Ti89 2.14, Ti80 2.19, Ti79 2.20", "Mo105": "C92 2.03, Cl110 2.38, Cl106 2.41, Cl107 2.41, Cl109 2.41, Cl108 2.41", "Cl107": "Mo105 2.41, Ti79 2.45"}, "bader_charges_e": {"C92": -1.71, "C102": -1.67, "Mo105": 1.86, "Cl107": -0.57, "sum over the atoms from the gas": -0.96}, "moments_muB": {"cell": 1.23, "C92": -0.05, "C102": 0.0, "Mo105": 1.02, "Cl107": 0.06}, "work_function_eV": 6.02, "dipole_e_Å": -1.25, "other_bonds_since_the_reactants": "Ti79–Cl107, Ti80–Cl109, Ti83–Cl106 and Ti84–Cl108 formed"}, {"state": "the saddle", "is": "a saddle", "energy_eV": -3.32, "lengths_Å": {"Mo105–Cl107": 3.36, "Mo105–C92": 1.95, "Cl107–C102": 2.8}, "imaginary_wavenumber_per_cm": 96, "bonded_neighbours_Å": {"C92": "Mo105 1.95, Ti79 2.26, Ti80 2.27, Ti83 2.27, Ti84 2.33, Ti58 2.51", "C102": "Ti54 2.07, Ti81 2.08, Ti80 2.12, Ti89 2.18, Ti79 2.28", "Mo105": "C92 1.95, Cl108 2.31, Cl110 2.32, Cl109 2.39, Cl106 2.42", "Cl107": "Ti79 2.52, Ti89 2.76"}, "bader_charges_e": {"C92": -1.66, "C102": -1.59, "Mo105": 1.8, "Cl107": -0.63, "sum over the atoms from the gas": -1.01}, "moments_muB": {"cell": 1.18, "C92": -0.05, "C102": 0.0, "Mo105": 0.97, "Cl107": 0.0}, "work_function_eV": 5.71, "dipole_e_Å": -1.04, "other_bonds_since_the_reactants": "Ti79–Cl107, Ti80–Cl109, Ti83–Cl106, Ti84–Cl108 and Ti89–Cl107 formed"}, {"state": "the path's end", "is": "a minimum", "energy_eV": -4.68, "lengths_Å": {"Mo105–Cl107": 5.22, "Mo105–C92": 1.86, "Cl107–C102": 3.47}, "bonded_neighbours_Å": {"C92": "Mo105 1.86, Ti79 2.29, Ti83 2.29, Ti80 2.29, Ti84 2.29, Ti58 2.39", "C102": "Ti54 2.13, Ti81 2.14, Ti80 2.17, Ti89 2.17, Ti79 2.22", "Mo105": "C92 1.86, Cl110 2.35, Cl108 2.36, Cl109 2.37, Cl106 2.37", "Cl107": "Ti89 2.32"}, "bader_charges_e": {"C92": -1.55, "C102": -1.66, "Mo105": 1.69, "Cl107": -0.62, "sum over the atoms from the gas": -1.22}, "moments_muB": {"cell": 1.07, "C92": -0.05, "C102": 0.0, "Mo105": 0.87, "Cl107": 0.0}, "work_function_eV": 5.45, "dipole_e_Å": -0.87, "other_bonds_since_the_reactants": "Ti79–Cl110, Ti80–Cl109, Ti83–Cl106, Ti84–Cl108 and Ti89–Cl107 formed"}], "vibrations_at_its_top": {"method": "r²SCAN+rVV10, harmonic, with imaginary wavenumbers written as negative", "moving_atoms": "CCl5Mo", "zero_point_energy_less_the_reactants_eV": 0.03, "wavenumbers_per_cm": [625, 514, 462, 376, 356, 318, 286, 240, 228, 221, 184, 154, 151, 141, 137, 122, 113, 81, 74, 68, -88]}, "positions_Å": {"the saddle": "Ti54 -2.11 10.58 10.33; Ti58 0.42 8.90 10.32; Ti79 -1.81 8.43 12.51; Ti80 -0.02 11.12 12.51; Ti81 -2.55 12.73 12.37; Ti83 0.87 6.70 12.54; Ti84 2.65 9.35 12.50; Ti89 -4.22 10.17 12.48; C92 0.38 8.90 12.82; C102 -2.10 10.70 12.40; Mo105 0.52 8.96 14.77; Cl106 0.96 6.59 15.00; Cl107 -2.83 9.24 14.68; Cl108 2.77 9.35 15.05; Cl109 0.07 11.29 15.01; Cl110 -0.51 8.68 16.84", "the path's end": "Ti54 -2.13 10.58 10.34; Ti58 0.43 8.90 10.31; Ti79 -1.81 8.44 12.51; Ti80 -0.04 11.13 12.50; Ti81 -2.57 12.72 12.39; Ti83 0.88 6.66 12.49; Ti84 2.67 9.35 12.49; Ti89 -4.26 10.20 12.64; C92 0.43 8.89 12.70; C102 -2.14 10.63 12.47; Mo105 0.46 8.89 14.56; Cl106 0.93 6.61 15.04; Cl107 -4.56 10.29 14.93; Cl108 2.73 9.35 15.03; Cl109 -0.01 11.16 15.05; Cl110 -1.79 8.40 15.05"}}], "rates": {"about": "Rates are by transition-state theory, from each named method's energies on r²SCAN+rVV10's structures, with a value for each temperature. The spread is the range of the methods' logarithms. rev-vdW-DF2 and optB88-vdW are close kin, so their agreement shows little. Gases are ideal, with their translation, rigid rotation, symmetry number and spin. Calculated vibrations are r²SCAN+rVV10's harmonic ones, of the whole molecule and of the surface's light atoms that it engages. A small imaginary one counts as real, and any under 50 cm⁻¹ is raised to that. Every site is taken to cover 0.2 nm², to match the calculated one, to ignore its neighbours and to trap each molecule that strikes it while it's empty. Desorption follows from that by detailed balance. “At once” marks a constant over kT/h, about 10¹³ s⁻¹, where this theory fails and no spread is given. A reaction's rate is how fast an unreacted site is converted for good, if that were its only reaction. A product can fall back until its by-product leaves, or until a further step uses it up, which is assumed to take a second. Only the time that a site spends unreacted is counted, so a rate can exceed that step's. The rate includes the wait for a molecule, so it can't exceed the collisions, and methods that all reach that limit may still differ on the barrier. Tunnelling, other conformers and a weakly bound molecule's free gliding are left out, so the spread isn't the whole error. These are single steps on an ideal face, and not rates of growth.", "celsius": [150, 250, 350, 450], "gas_pressure_Pa": 10, "log10_collisions_with_a_site_per_second": [4.2, 4.1, 4.1, 4.1], "the_whole_molecule": {"vibrations": "calculated", "entropy_of_adsorption_J_per_mol_K_at_250_C_and_1_bar": -220, "desorption": {"log10_prefactor_per_second_at_250_C": 19.4, "arrhenius_activation_energy_eV_at_250_C": {"r²SCAN+rVV10": 4.25, "rev-vdW-DF2": 3.9, "optB88-vdW": 4.03}, "log10_rate_constant_per_second": {"r²SCAN+rVV10": [-31.3, -21.5, -15.0, -10.3], "rev-vdW-DF2": [-27.1, -18.2, -12.2, -7.8], "optB88-vdW": [-28.6, -19.4, -13.2, -8.7], "spread": [4.2, 3.3, 2.8, 2.5]}}, "log10_share_of_sites_taken_if_it_did_not_react": {"r²SCAN+rVV10": [0.0, 0.0, 0.0, 0.0], "rev-vdW-DF2": [0.0, 0.0, 0.0, 0.0], "optB88-vdW": [0.0, 0.0, 0.0, 0.0], "spread": [0.0, 0.0, 0.0, 0.0]}}, "reactions": [{"equation": "MoCl₅ → MoCl₄* + Cl*", "note": "By r²SCAN+rVV10 at 350 °C its product mostly falls back, so its rate rests on the assumed further step, and would be higher if that is quicker.", "vibrations": "calculated", "over_its_transition_state_from_the_bound_molecule": {"log10_prefactor_per_second_at_250_C": 13.0, "arrhenius_activation_energy_eV_at_250_C": {"r²SCAN+rVV10": 1.05, "rev-vdW-DF2": 1.0, "optB88-vdW": 0.98}, "log10_rate_constant_per_second": {"r²SCAN+rVV10": [0.5, 2.9, 4.5, 5.7], "rev-vdW-DF2": [1.0, 3.3, 4.9, 6.0], "optB88-vdW": [1.3, 3.6, 5.1, 6.2], "spread": [0.8, 0.7, 0.6, 0.5]}}, "log10_reverse_rate_constant_per_second": {"r²SCAN+rVV10": [-3.2, -0.1, 2.0, 3.5], "rev-vdW-DF2": [-2.2, 0.7, 2.7, 4.1], "optB88-vdW": [-2.3, 0.6, 2.6, 4.0], "spread": [1.0, 0.8, 0.7, 0.6]}, "log10_rate_of_first_reaching_its_product_per_site_per_second": {"r²SCAN+rVV10": [0.5, 2.9, 4.0, 4.1], "rev-vdW-DF2": [1.0, 3.3, 4.0, 4.1], "optB88-vdW": [1.3, 3.5, 4.1, 4.1], "spread": [0.8, 0.6, 0.1, 0.0]}, "log10_rate_per_site_per_second": {"r²SCAN+rVV10": [0.5, 2.6, 2.5, 2.2], "rev-vdW-DF2": [1.0, 2.5, 2.2, 1.9], "optB88-vdW": [1.3, 2.8, 2.5, 2.2], "spread": [0.8, 0.3, 0.3, 0.3]}}]}, "run_times": ["placing of the adsorbate's starts, by geometry alone: 3 s on 4 vCPUs (Intel Xeon).", "relaxations with a learned potential, and not DFT, 2 runs (110 atoms): 1 to 18 s each on one shared H100.", "anneals by molecular dynamics, and relaxations with a learned potential, and not DFT, 2 runs (110 atoms): 40 to 66 s each on one shared H100.", "search for poses with the learned potential PET-MAD-S 1.6.0 and D3 (110 atoms): 971 s on 16 vCPUs (AMD EPYC).", "r²SCAN+rVV10 relaxation, with the learned potential PET-MAD choosing the steps (104 atoms): 152 s on 16 vCPUs (Intel Xeon).", "r²SCAN+rVV10 single point, with a search for lower electronic states (104 atoms): 467 s on 16 vCPUs (AMD EPYC).", "r²SCAN+rVV10 relaxation of a molecule in the DFT code, with the learned potential PET-MAD choosing the steps (6 atoms): 102 s on 8 vCPUs (AMD EPYC).", "r²SCAN+rVV10 single point of a molecule in the DFT code, with a search for lower electronic states (6 atoms): 49 s on 8 vCPUs (AMD EPYC).", "r²SCAN+rVV10 relaxation, with the learned potential PET-MAD choosing the steps, 3 runs (110 atoms): 368 to 2,173 s each on 32 vCPUs (AMD EPYC, Intel Xeon).", "r²SCAN+rVV10 single point, with a search for lower electronic states, 4 runs (110 atoms): 269 to 761 s each on 32 vCPUs (AMD EPYC, Intel Xeon).", "search for the step's paths with the learned potential PET-MAD and D3(BJ) (110 atoms): 2,088 s on 16 vCPUs (AMD EPYC).", "r²SCAN+rVV10 search for saddles and their ends in the DFT code, with the learned potential PET-MAD choosing the steps (110 atoms): 6,059 s on 32 vCPUs (AMD EPYC).", "rev-vdW-DF2 single point of a molecule in the DFT code, with a search for lower electronic states (6 atoms): 35 s on 8 vCPUs (AMD EPYC).", "optB88-vdW single point of a molecule in the DFT code, with a search for lower electronic states (6 atoms): 52 s on 8 vCPUs (AMD EPYC).", "RPBE single point of a molecule in the DFT code, with a search for lower electronic states (6 atoms): 34 s on 8 vCPUs (Intel Xeon).", "rev-vdW-DF2 single point, with a search for lower electronic states (104 atoms): 652 s on 16 vCPUs (Intel Xeon).", "optB88-vdW single point, with a search for lower electronic states (104 atoms): 299 s on 16 vCPUs (AMD EPYC).", "RPBE single point, with a search for lower electronic states (104 atoms): 1,337 s on 16 vCPUs (Intel Xeon).", "rev-vdW-DF2 single points on 3 structures in the DFT code, with a search for lower electronic states (110 atoms): 1,306 s on 32 vCPUs (Intel Xeon).", "optB88-vdW single points on 3 structures in the DFT code, with a search for lower electronic states (110 atoms): 506 s on 32 vCPUs (AMD EPYC).", "RPBE single points on 3 structures in the DFT code, with a search for lower electronic states (110 atoms): 2,011 s on 32 vCPUs (Intel Xeon).", "r²SCAN+rVV10 force constants by finite differences in the DFT code, 3 runs (110 atoms): 1,518 to 2,301 s each on 32 vCPUs (AMD EPYC, Intel Xeon).", "r²SCAN+rVV10 force constants by finite differences in the DFT code (104 atoms): 279 s on 16 vCPUs (AMD EPYC).", "r²SCAN+rVV10 force constants by finite differences in the DFT code (6 atoms): 429 s on 8 vCPUs (AMD EPYC).", "rev-vdW-DF2 single point, with a search for lower electronic states (110 atoms): 310 s on 32 vCPUs (Intel Xeon).", "optB88-vdW single point, with a search for lower electronic states (110 atoms): 203 s on 32 vCPUs (AMD EPYC).", "RPBE single point, with a search for lower electronic states (110 atoms): 188 s on 32 vCPUs (AMD EPYC)."]}